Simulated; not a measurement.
{"formula": "BaCoIrO6", "space_group": "P312", "property": "dielectric response", "method": {"name": "PBEsol+U (U = 3.32 eV on Co) perturbation theory, at 0 K", "program": "dft", "known_error": "In our tests of PBEsol on magnetic insulators, nearly all with a U, the electronic permittivity was typically 17% above the measured one (17 crystals, whose mean errors ran from 5 to 40%), and the static one typically 15% off, mostly too high, and at worst by about 43% (19, many measured at room temperature)."}, "notes": ["The values leave out spin–orbit coupling.", "The remaining notes are on the crystal's structure and ground state.", "The ground state leaves out spin–orbit coupling, which may narrow its gap.", "r²SCAN+U can choose the wrong magnetic order, or give one to a crystal that really has none."], "caution": "The crystal's structure or ground state is in some doubt; see the notes after the results.", "structure": {"cell": {"a": 5.079, "c": 5.667}, "sites": [["Ba", "1a", 0, 0, 0], ["Co", "1d", "1/3", "2/3", 0.5], ["Ir", "1f", "2/3", "1/3", 0.5], ["O", "6l", 0.0044, 0.397, 0.6874]], "relaxed_in": "r²SCAN+U (U = 2.3 eV on Co)", "starting_structure": "a calculated one from the Alexandria database"}, "values": {"static_permittivity": null, "electronic_permittivity": null, "ionic_permittivity": null, "refractive_index": null, "principal_refractive_indices": null, "birefringence": null, "reflectance_below_the_gap": null, "electronic_polarisability_Å3_per_formula_unit": null, "static_permittivity_tensor": null, "electronic_permittivity_tensor": null, "born_charges_e": null, "infrared_active_frequencies_cm-1": null, "permittivity_that_each_adds": null, "other_optical_frequencies_cm-1": null, "highest_polar_longitudinal_frequency_cm-1": null}, "ground_state": {"method": "r²SCAN+U", "program": "dft", "energy_above_hull_meV_per_atom": 40, "magnetic_order": "antiferromagnetic"}, "notes_on_the_results": {"notes": ["No permittivity is given. In r²SCAN+U the gap is under 0.3 eV, so the crystal was relaxed again in PBEsol+U, with a U of 3.32 eV on Co. These results are for that crystal, and the structure that is given is the one from which it began. The new cell is 1.9% smaller. In PBEsol+U the crystal has no gap, so it screens a steady field completely.", "The remaining notes are on the crystal's structure and ground state.", "In its magnetic order, a distortion strains the crystal by up to 0.6% and shifts atoms by up to 0.01 Å, which is averaged out in the structure that is given.", "Where a spin is spread over several atoms, as here, the gap in r²SCAN+U was mostly from a tenth to nearly all of HSE06's in our tests."]}, "run_times": {"this_property": ["PBEsol+U single point, 2 runs: 25 s (18 atoms, 36 k-points, spin-polarised) and 32 s (9 atoms, 720 k-points) on 4 vCPUs (AMD EPYC).", "PBEsol+U single point (18 atoms, 360 k-points): 25 s on 16 vCPUs (AMD EPYC).", "PBEsol+U relaxation (18 atoms, 144 k-points, 6 steps): 25 s on 16 vCPUs (AMD EPYC).", "PBEsol+U single point with band energies (9 atoms, 720 k-points, bands at 483 k-points): 18 s on 16 vCPUs (AMD EPYC).", "Together these used 22 vCPU-minutes."]}}